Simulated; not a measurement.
{"formula": "Mn2RuGe", "space_group": "F-43m", "property": "optical response and colour of a metal", "method": {"name": "r²SCAN", "program": "dft", "known_error": "In our tests on 21 metals, its reflectance near 633 nm missed the measured one by 4 percentage points in the median, but by 19 to 28 in copper, TiN and AuAl₂, and in an earlier test by 38 in VN."}, "notes": ["The spectrum is that of independent particles, without local fields or spin–orbit coupling. The free electrons' damping isn't calculated, but taken as 0.1 eV. The transitions between bands are smeared by 0.1 eV, and their lifetimes, which would smooth peaks and dips, are left out.", "A reflectance is a flat surface's at normal incidence, and the colour is that of its mirror reflection in daylight. They and ε are means over polarisations. The film is free-standing and has that mean ε, and the sunlight is AM1.5G. The sphere is far smaller than the wavelength, and a value for a range is a mean over photon energy. The dip is the lowest clear local minimum from 390 to 750 nm, and its place is only rough.", "These are the figures of the magnetic order that is given, and can change much with that order. The plasma energy and colour can be far off if the moments are false. Its magnetic order, with its orbitals, has less symmetry than the structure, and so adds to any difference between polarisations. Domains, or warmth, would average that part out.", "The lowest plasmon is taken as the first energy at which ε₁ rises through zero with an ε₂ under 2, or under 5 if that zero is sharp. The strongest peak of energy loss can lie far higher. Over 8 eV ε₁ often grazes zero, so the plasmon can be many eV wide, and another zero could have counted. Its energy hasn't been tested against measurement.", "The remaining notes are on the crystal's structure and ground state.", "r²SCAN can give a metal moments that are too large, or that the real one lacks, and can choose the wrong order.", "r²SCAN's large moments on Mn made several metals' volumes over 5% too large in our tests."], "caution": "The crystal's structure or ground state is in some doubt; see the notes after the results.", "structure": {"cell": {"a": 6.002}, "sites": [["Mn", "4a", 0, 0, 0], ["Mn", "4c", 0.25, 0.25, 0.25], ["Ru", "4b", 0.5, 0.5, 0.5], ["Ge", "4d", 0.75, 0.75, 0.75]], "relaxed_in": "r²SCAN", "starting_structure": "a calculated one from the Materials Project"}, "values": {"unscreened_plasma_energy_of_free_electrons_eV": 2.67, "lowest_plasmon_eV": 18.99, "interband_onset_eV": null, "reflectance_percent": {"450 nm": 50, "550 nm": 50, "633 nm": 54, "650 nm": 53}, "permittivity_at_633_nm": {"ε1": 7.6, "ε2": 25}, "dip_in_reflectance": {"wavelength_nm": 740, "reflectance_percent": 47}, "interband_ε2": {"0.5 eV": 53, "0.75 eV": 45, "1 eV": 32, "1.25 eV": 29, "1.5 eV": 22, "2 eV": 25, "3 eV": 17, "5 eV": 9.8}, "colour_CIELAB": {"L*": 77, "a*": 1, "b*": 2, "C*": 2}, "sunlight_absorbed_by_an_opaque_piece_percent": 46, "daylight_through_a_10_nm_film_percent": 20, "width_of_hyperbolic_range_eV": null, "absorption_of_a_small_sphere_in_water_um2_per_um3": {"400 to 700 nm": 11, "700 to 1350 nm": 4.9}, "mean_interband_ε2_from_800_to_2500_nm": 35}, "ground_state": {"method": "r²SCAN", "program": "dft", "energy_above_hull_meV_per_atom": 35, "magnetic_order": "antiferromagnetic"}, "notes_on_the_results": {"notes": ["The free electrons' plasma energy is 2.67 eV (2.7 at 44° from a, 2.7 at 35° from c and 2.6 at 55° from b). The mean ε₁ first rises through zero at 0.41 eV, but with an ε₂ of 72 that is too damped to count as a plasmon. The lowest zero that is sharp, or has little loss, is the plasmon at 18.99 eV.", "Up to 8 eV, the mean ε₂ of the transitions between bands has a local peak of 25 at 2.0 eV. It is already over 1 at 0.3 eV, the lowest energy that is looked at, so no onset is given. A clear window, in which it stays under 1 just above the plasmon, is looked for only where the plasmon lies under 5 eV.", "At 633 nm, depending on the polarisation, the reflectance runs from 51 to 55%, a contrast of 5 points by the unrounded values.", "Between 0.5 and 5 eV, a small sphere of it in water absorbs with its most prominent peak at 1.60 eV, where its cross-section for each volume is 7.3 μm² per μm³ and ε is 2.2 + 16i for the polarisation that absorbs most. By 5 eV that cross-section has risen further, to 53. The sphere's plasmon needs ε₁ near −3.5 and a small ε₂.", "From 0.69 eV to 1.40 eV, ε₁ is negative for one polarisation and positive for another, and that is the widest of several such stretches. But to count as hyperbolic it has to be larger in size than ε₂ in both, and no such range is 0.05 eV wide. Within that stretch it comes nearest at 0.88 eV, where ε is −9.6 + 44i at 55° from a and 12 + 35i at 45° from b.", "The order of its spins splits polarisations that the structure makes alike, so its contrast between polarisations and any hyperbolic range may owe something to that order, and aren't given as values.", "The remaining notes are on the crystal's structure and ground state.", "In its magnetic order, a distortion strains the crystal by up to 0.6% and shifts atoms by up to 0.04 Å, which is averaged out in the structure that is given."]}, "run_times": {"this_property": ["r²SCAN single point with independent-particle optics (8 atoms, 864 k-points, 126 bands, k·p interpolation between the k-points, spin-polarised): 4.5 min on 4 vCPUs (AMD EPYC)."]}}